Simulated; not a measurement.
{"property": "XPS core-level shifts at a defect", "host": "bixbyite Y₂O₃", "formula": "Y2O3", "space_group": "Ia-3", "defect": "Sb on a site of Y", "symbol": "Sb_Y(-2)", "charge": -2, "series": ["Core-level shifts of Sb in bixbyite Y₂O₃", "Core-level shifts of the host's atoms around a guest on a site of Y in bixbyite Y₂O₃"], "method": "Every value is calculated by DFT, and not measured, in the plane-wave PAW program VASP 6.6.1. The cell has 160 sites, on a lattice from r²SCAN in our DFT code, with one mean-value k-point, a cutoff of 410 eV and the PAW files O, Sb_d_GW and Y_sv. The start is the lowest state of this charge in an earlier search of many sites, shapes and spins, in r²SCAN and HSE06. Its relaxation is in the meta-GGA r²SCAN, as a closed shell. That state's bonds, charges and core levels are used to choose at most three atoms, within 5.5 Å of the defect. On that structure, r²SCAN, the screened hybrid HSE06 and the GGA PBEsol give each one's binding energy as the difference of two total energies (ΔSCF), without and with a whole core hole. Its electron leaves the cell, the valence electrons relax, and the atoms and the other core electrons are held. The hole has no spin, and there is no spin–orbit coupling. Such an energy holds a constant of the PAW file, so only its shift is given, from a reference in the same supercell. Our own code aligns each cell with the perfect one by its far atoms' core levels, and takes out the potential of a charged defect's images, as Kumagai and Oba's point charges (Phys. Rev. B 89, 195205) in the crystal's calculated static permittivity. Bader charges are from critic2, with the smooth valence density summed in the whole density's basins, so they can differ from all-electron ones. The warm-ups start from neutral atoms' density, which in a charged cell draws a harmless warning from VASP's mixer (BRMIX).", "definitions": "A positive shift is to a higher binding energy. It's that between two peaks of one sample, with one Fermi level, in the limit of few defects. A defect that moves the Fermi level also moves all the peaks together, which isn't counted. A charged defect's own potential is counted, with no screening by free carriers or by a nearby defect of the other sign. The initial-state part is from the Kohn–Sham core level in the ground state, and the screening part is the rest, which is negative where the electrons screen the hole better than at the reference. The final state is the one that an SCF with a closed shell reached, and there are no satellites, widths or intensities. Few atoms lie beside a dilute defect, so a shift doesn't show that its peak could be seen. A small v is a vacancy.", "lab_check": "This method missed its lab check, whose mark was a mean miss of 25%. On 36 shifts of a host's atom with one or two known bonds changed, r²SCAN's mean miss was 0.63 eV, or 56% of the measured shifts' mean size (59% in HSE06 and 52% in PBEsol). Of the 34 that were measured at 0.3 eV or more, it gave 33 the right sign and 1 almost no shift, but it gave the smaller shift of Si–H in silicon the wrong sign. All are lines of O, C, Si, Ge or As, so no metal's line was checked, and none was measured at a lone defect in a bulk crystal. They are of the same bond at a surface, at an interface or in a film, where its strain, screening and charge differ. Our shift was too large in 13 of the 14 where our defect was charged (mostly O–H), and too small in 15 of the 22 where it was neutral. On 6 shifts between two forms of a guest, mostly in heavily doped or implanted samples, r²SCAN's mean miss was 2.55 eV (89%), with every sign right. Most of that miss is from two shifts in SiO₂ between forms of opposite charge, which it made about 2.5 times too large.", "known_error": "In our tests in r²SCAN, a cell about twice as large moved 35 shifts at 16 charged defects by a mean 0.02 eV (1.5% of their mean size) and at most 0.08, and 12 shifts at 6 neutral ones by a mean 0.04 eV (6%) and at most 0.15, at a deep defect in silicon. A cutoff of 600 eV with harder PAW files for the light elements moved 20 shifts by a mean 0.01 eV (0.7%). Like atoms' core levels in the perfect cells differ by up to 0.04 eV, and mostly by under 0.01, so a shift of under 0.1 eV means little. Searching 47 defects again, with three times the random moves, found a state that was over 0.1 eV lower at 5 of their 154 stable charges (3%), all in oxides.", "lines": [{"line": "Sb 3d", "atom": "Sb1", "which": "the defect's own Sb", "neighbours_in_r²SCAN": "3 O at 2.11 to 2.54 Å", "Bader_charge_in_r²SCAN_e": 0.7, "against": "the line of Sb_Y(+2) in the same crystal", "shift_eV": {"r²SCAN": -3.5, "HSE06": -3.53, "PBEsol": -3.19}, "agreement_between_methods": "The three methods agree on the sign. They span 0.34 eV, or 10% of their mean size.", "parts_in_r²SCAN_eV": {"initial_state": -3.23, "screening": -0.27}, "alignment_and_images_included_in_r²SCAN_eV": -0.92, "reference_sites_in_r²SCAN": [{"neighbours": "6 O at 2.03 Å", "Bader_charge_e": 2.96}]}, {"line": "O 1s", "atom": "O2", "which": "the O whose bonds the defect changes most, or one of several such, which is on or near a site of its own, 2.1 Å from the nearest part of the defect", "neighbours_in_r²SCAN": "1 Sb at 2.11 Å and 3 Y at 2.20 to 2.32 Å", "Bader_charge_in_r²SCAN_e": -1.41, "against": "the line of O in the perfect crystal", "shift_eV": {"r²SCAN": -0.31, "HSE06": -0.32, "PBEsol": -0.28}, "agreement_between_methods": "The three methods agree on the sign. They span 0.04 eV, or 13% of their mean size.", "parts_in_r²SCAN_eV": {"initial_state": -0.07, "screening": -0.24}, "alignment_and_images_included_in_r²SCAN_eV": -0.41, "reference_sites_in_r²SCAN": [{"neighbours": "4 Y at 2.25 to 2.33 Å", "Bader_charge_e": -1.47}]}, {"line": "O 1s", "atom": "O10", "which": "of the O at and around the defect, the one with the largest initial-state shift, which is on or near a site of its own, 3.4 Å from the nearest part of the defect", "neighbours_in_r²SCAN": "3 Y at 2.12 to 2.22 Å", "Bader_charge_in_r²SCAN_e": -1.42, "against": "the line of O in the perfect crystal", "shift_eV": {"r²SCAN": -1.33, "HSE06": -1.37, "PBEsol": -1.25}, "agreement_between_methods": "The three methods agree on the sign. They span 0.12 eV, or 9% of their mean size.", "parts_in_r²SCAN_eV": {"initial_state": -1.26, "screening": -0.07}, "alignment_and_images_included_in_r²SCAN_eV": -0.4, "reference_sites_in_r²SCAN": [{"neighbours": "4 Y at 2.25 to 2.33 Å", "Bader_charge_e": -1.47}]}], "structure_in_r²SCAN": {"shape": "One Sb lies 0.77 Å from a 6-fold site of Y, with 3 O at 2.11 to 2.54 Å. The site of Y that holds Sb is of kind 2 of 2, which has 6 O at 2.25 to 2.33 Å in the perfect crystal.", "largest_force_eV_per_Å": 0.03, "triplet_above_the_closed_shell_at_this_structure_and_k_point_eV": 1.84, "nearest_and_most_shifted_atoms": {"columns": "atom, x, y and z (Å from the defect's middle), Bader charge (e), and initial-state shift (eV; O 1s, Sb 3d and Y 3d) from its own site in the perfect crystal, or for one of the defect's own atoms from its reference", "rows": ["Sb1 0.000 0.000 0.000 +0.70 -3.23", "O2 1.178 0.563 -1.661 -1.41 -0.07", "O3 1.161 -1.584 0.842 -1.41 +0.01", "O4 -1.634 1.091 1.605 -1.42 -0.97", "O5 -1.856 1.265 -1.732 -1.44 -0.80", "O6 -1.942 -2.200 1.133 -1.44 -1.00", "Y7 2.443 2.165 -0.644 +2.16 -0.42", "Y8 2.446 -0.388 2.278 +2.17 -0.44", "Y9 -0.116 2.501 2.254 +2.16 -0.61", "O10 -1.567 -2.040 -2.267 -1.42 -1.26", "Y11 -0.184 1.858 -3.024 +2.19 -0.54", "Y12 -2.829 2.165 0.031 +2.19 -0.58", "Y13 -0.207 -2.794 2.312 +2.19 -0.52", "O14 0.998 0.936 3.429 -1.47 -0.48", "Y15 -2.868 -0.527 2.280 +2.20 -0.79", "O16 3.601 1.051 0.926 -1.47 -0.42", "Y17 -2.797 -0.428 -2.930 +2.20 -0.69", "Y18 -2.775 -3.062 -0.706 +2.20 -0.62", "Y19 -0.190 -3.472 -3.015 +2.19 -0.63"]}, "references": {"Sb_Y(+2)": "One Sb lies on a 6-fold site of Y, with 6 O at 2.03 Å. The site of Y that holds Sb is of kind 1 of 2, which has 6 O at 2.28 Å in the perfect crystal."}, "primitive_cell_Å": ["5.3045 5.3045 5.3045", "5.3045 -5.3045 -5.3045", "-5.3045 5.3045 -5.3045"], "supercell_matrix": [[-1, 1, 0], [0, -1, 1], [1, 2, 1]], "nearest_image_Å": 15}, "run_times": ["r²SCAN relaxation in VASP, with core levels and a triplet's single point, 2 runs (160 atoms): 1,429 to 2,336 s each on 16 vCPUs (AMD EPYC, Intel Xeon).", "r²SCAN relaxation of the perfect cell in VASP, with core levels and Bader charges (160 atoms): 566 s on 16 vCPUs (AMD EPYC).", "r²SCAN single point in VASP, and its Bader charges in critic2, 3 runs (160 atoms): 682 to 779 s each on 16 vCPUs (AMD EPYC, Intel Xeon).", "r²SCAN single points without a core hole and with each, in VASP, from a semilocal warm-up, 3 runs (160 atoms): 794 to 2,222 s each on 16 vCPUs (AMD EPYC, Intel Xeon).", "HSE06 single point without a core hole, in VASP, from a semilocal warm-up, 3 runs (160 atoms): 3,844 to 5,297 s each on 16 vCPUs (AMD EPYC, Intel Xeon).", "HSE06 single point with a core hole, in VASP, from a semilocal warm-up, 5 runs (160 atoms): 3,586 to 4,915 s each on 16 vCPUs (AMD EPYC, Intel Xeon).", "PBEsol single points without a core hole and with each, in VASP, from a semilocal warm-up, 3 runs (160 atoms): 494 to 1,254 s each on 16 vCPUs (AMD EPYC).", "PBEsol single point without a core hole, in VASP, from a semilocal warm-up (160 atoms): 256 s on 16 vCPUs (AMD EPYC)."]}